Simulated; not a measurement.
{"property": "capture of carriers at a defect's level", "host": "zinc-blende ZnTe", "formula": "ZnTe", "space_group": "F-43m", "defect": "an interstitial H", "symbol": "H_i", "level": "(+1/0)", "series": ["Capture at the levels of H_i in zinc-blende ZnTe", "Capture at the (+1/0) level of H_i in zinc-blende ZnTe, alone and with a neighbouring defect", "Capture at the (+1/0) level of interstitials in zinc-blende ZnTe", "Capture at the (+1/0) level of interstitial H, in several hosts"], "method": "Every value is calculated by DFT, and not measured, in our plane-wave PAW DFT code. Each is under its method's name: the screened hybrid HSE06; DD-r²SCAN, which is r²SCAN with a share of 1/ε∞ = 0.127 of unscreened exact exchange; the middle-range hybrid HISS; or plain r²SCAN, whose gap is too narrow. The cell has 216 sites, on r²SCAN's lattice, with one mean-value k-point and smooth cutoffs centred on 480 eV (HSE06 and HISS) and 540 eV (DD-r²SCAN and r²SCAN). The defect's runs and the band edges take large frozen cores for Te. Each charge's start came from a search of many sites, shapes and spins in r²SCAN and HSE06, on an earlier build. HSE06 relaxed those starts. To find two states that a downhill path joins, one charge's structure is then given the other charge and relaxed. Each method relaxed both states at those spins, and followed each along the line through the minima, with closed shells kept unpolarised. Lower electronic states were searched for at both minima's structures, and not at the other points. The points take a looser SCF tolerance than the default, which moved a test's energy by under 0.2 meV. Where the carrier leaves its orbital on the defect, the difference of the two curves is extended as a straight line. Levels have Kumagai and Oba's correction (Phys. Rev. B 89, 195205), and count from that method's own band edges. The ions beyond the cell are added, as a second vibration that a point charge displaces, to the relaxation energies, Huang–Rhys factors, light, barriers and cross-sections. Cross-sections follow Alkauskas, Yan and Van de Walle (Phys. Rev. B 90, 075202), on each method's anharmonic curves. All take HSE06's electron–phonon coupling with the bands within 26 meV of the edge, uncorrected for the cell's charge, and a point charge's Sommerfeld factor at HSE06's harmonic mean mass. That analysis is by our own code. There is no spin–orbit coupling, dispersion term, vibrational entropy or narrowing of the gap by vibrations.", "lab_check": {"result": "This kind missed most of the marks that were set before it was compared with measurements. Only its levels passed. The figures are HSE06's, mostly for Si, Ge and GaN, and no gate oxide or silicon nitride was checked.", "levels": "Passed in HSE06 and DD-r²SCAN, and missed in the other two. 55 of 57 were found, and missed by 0.13 eV on average (10% of the gap), and by up to 0.67. DD-r²SCAN's missed by 0.13, HISS's by 0.18 and r²SCAN's by 0.28. Differences within a host missed by 0.14 eV, which is 90% of their mean size, though those over 0.2 eV had the right sign in 93% of pairs. The only three in oxides (Ga₂O₃ and ZnO) were all about 0.4 eV too shallow (34 to 71% of their depth). HSE06's gaps of GaN and AlN are 8% too narrow, and the other hybrids' 5 to 16% too wide. Oxides' gaps may be further off.", "relaxation_energies": "Missed. 20 were too large by 0.17 eV on average (53% of the measured mean), as an offset and not a factor, and the other hybrids' were larger still. In GaN about 0.07 eV of that comes from how the measured ones are defined. Changes within a host were good to 28%, and those over 0.1 eV had the right sign in 96% of pairs. Ten phonon energies were 37% too low, largely as they leave out the ions beyond the cell.", "light": "Missed. All 16 energies were too low, by 0.45 eV on average (17%; DD-r²SCAN's missed by 12% and HISS's by 11%) and by up to 1.3 in ZnO, though changes over 0.2 eV within a host all had the right sign. Ten widths in GaN were within 11% on average, but their order was unreliable.", "cross_sections": "Missed badly. 30 of 44 got a value. The 16 that release under three times their relaxation energy were off by a median factor of 10, and by up to 10⁵. The other 14 were off by a median factor of about 6,000, and by up to 10¹⁰ or more, nearly all too low, as were all 7 at attractive centres.", "barriers": "Missed. The cross-sections' own had a value for only 11, which missed by 0.02 eV on average, or as much as their size. Of the 16 classical barriers on the curves, 8 were under 0.1 eV, and the rest were 0.12 to 2.3 eV. So a high barrier or a small cross-section here doesn't show that the real capture is slow."}, "known_error": "A random sample, of 69 levels of 25 defects, was repeated in HSE06 in a cell about twice as large, at one k-point. In gaps over 2 eV the levels moved by 0.3% of the gap on average, the relaxation energies by 1.5% of their mean and the barriers by 5% of theirs. In narrower gaps those were 1.3%, 7% and 27%, the last mostly in a few cases. Cross-sections typically moved under twofold, but at worst by over 10⁵ (in Ge). By the later, fuller set of those repeats, about one in nine distances between the minima, and one in seven Huang–Rhys factors, moved by 10% or more. Searching 26 crossings in all coordinates changed their barriers by about 20% of their mean, and lowered 5 by over 0.1 eV. In a small cell, VASP's HSE06 repeated 172 sums of the two relaxation energies to 0.3% of their mean in the wider gaps, and to 0.5% in the narrower. In one more it ended in another electronic state, and was 55% higher. A barrier that rests on an extended curve is rough. Searching 61 defects again, with three times the random moves, found a lower state at 7 of their 183 stable charges (4%).", "definitions": "Q is the mass-weighted distance along the straight line from the higher charge's minimum (x = 0) to the lower's (x = 1). A charge's relaxation energy is its energy at the other's structure above its own minimum. Its phonon energy is from the cell's curvature along Q about that minimum, and its Huang–Rhys factor counts the phonons in its relaxation. A barrier on the curves is the least classical energy at which the two states meet, with the carrier at its band's edge. Tunnelling or a crossing off the line can make a real activation energy far lower, and a repulsive centre's field adds to it. Marcus's is (released − λ)²/4λ, for the mean relaxation energy λ, where the two are within twofold. A capture is inverted if it releases more than the final charge's relaxation energy. Light's energies are vertical ones, between the level and that band's edge. They're given where they lie in the gap and both charges keep the carrier on the defect, and don't show that it glows. A width is at half height, for a Gaussian. It takes one vibration along the line for all those in the cell, and so is narrower than they would give wherever soft and stiff ones both take part. A cross-section is for direct capture by many phonons alone, into one final structure, and is the coefficient over √(3kT/m), with the density-of-states mass. It leaves out capture through excited or hydrogen-like states, other vibrations, Auger capture and light, so a real one can be far larger. The carrier is taken to be in its band, though many oxides trap holes by themselves. A host's atom between the sites, with an empty site beside it, has sometimes just swung aside by about 1 Å, with its bonds whole. A small v is a vacancy.", "band_gap_eV": {"HSE06": 2.24, "DD-r²SCAN": 2.49, "HISS": 2.62, "r²SCAN": 1.8}, "level_above_valence_band_eV": {"HSE06": 1.6, "DD-r²SCAN": 1.61, "HISS": 1.79, "r²SCAN": 1.22}, "distance_between_the_minima_u½Å": {"HSE06": 4.46, "DD-r²SCAN": 4.28, "HISS": 4.21, "r²SCAN": 4.21}, "longest_move_of_an_atom_Å": {"HSE06": 0.35, "DD-r²SCAN": 0.32, "HISS": 0.34, "r²SCAN": 0.29}, "part_of_each_relaxation_energy_from_ions_beyond_the_cell_eV": 0.04, "states": [{"charge": 1, "net_spin_μB": 0, "structure_in_HSE06": "One H lies between the sites, with 1 Te at 1.67 Å. Of the host's other atoms, these have drawn apart: Te–Zn from 2.65 to 3.75 Å.", "relaxation_energy_eV": {"HSE06": 0.72, "DD-r²SCAN": 0.73, "HISS": 0.82, "r²SCAN": 0.62}, "phonon_energy_meV": {"HSE06": 20, "DD-r²SCAN": 21, "HISS": 22, "r²SCAN": 19}, "Huang_Rhys_factor": {"HSE06": 36.0, "DD-r²SCAN": 34.0, "HISS": 36.0, "r²SCAN": 31.0}}, {"charge": 0, "net_spin_μB": 1, "structure_in_HSE06": "One H lies between the sites, with 1 Zn at 1.64 Å and 1 Te at 1.98 Å. Of the host's other atoms, these have drawn apart: Te–Zn from 2.65 to 3.62 Å.", "relaxation_energy_eV": {"HSE06": 0.72, "DD-r²SCAN": 0.76, "HISS": 0.8, "r²SCAN": 0.64}, "phonon_energy_meV": {"HSE06": 20, "DD-r²SCAN": 21, "HISS": 22, "r²SCAN": 19}, "Huang_Rhys_factor": {"HSE06": 36.0, "DD-r²SCAN": 36.0, "HISS": 35.0, "r²SCAN": 33.0}}], "electron_capture": {"reaction": "H_i(+1) + e⁻ → H_i(0)", "centre": "attractive", "energy_released_eV": {"HSE06": 0.64, "DD-r²SCAN": 0.88, "HISS": 0.83, "r²SCAN": 0.58}, "barrier_rests_on_an_extended_curve_in": "DD-r²SCAN and HISS", "barrier_on_the_curves_eV": {"HSE06": 0.0, "DD-r²SCAN": 0.01, "HISS": 0.0, "r²SCAN": 0.0}, "Marcus's_barrier_eV": {"HSE06": 0.0, "DD-r²SCAN": 0.01, "HISS": 0.0, "r²SCAN": 0.0}, "emitted_light_eV": {"DD-r²SCAN": 0.12}, "absorbed_light_that_frees_the_carrier_eV": {"HSE06": 1.36, "DD-r²SCAN": 1.61, "HISS": 1.65, "r²SCAN": 1.2}, "direct_multiphonon_cross_section_at_300_K_cm²": {"HSE06": 9.7e-14, "DD-r²SCAN": 9.8e-14, "HISS": 1.1e-13, "r²SCAN": 9.8e-14}, "its_range_among_the_hybrids_in_decades": 0.1, "in_HSE06": {"coupling_eV_per_u½Å": 0.017, "coupling_taken_at": "H_i(0)", "Sommerfeld_factor_at_300_K": 5.4, "coefficient_at_300_K_cm³_per_s": 3.3e-06, "cross_section_cm²": {"150 K": 2.3e-13, "450 K": 5.6e-14}, "its_activation_energy_near_300_K_eV": -0.03}}, "hole_capture": {"reaction": "H_i(0) + h⁺ → H_i(+1)", "centre": "neutral", "energy_released_eV": {"HSE06": 1.6, "DD-r²SCAN": 1.61, "HISS": 1.79, "r²SCAN": 1.22}, "Marcus's_barrier_eV": {"HSE06": 0.27, "DD-r²SCAN": 0.25, "HISS": 0.3, "r²SCAN": 0.14}, "emitted_light_eV": {"HSE06": 0.88, "DD-r²SCAN": 0.88, "HISS": 0.97, "r²SCAN": 0.6}, "its_width_at_0_K_eV": {"HSE06": 0.23, "DD-r²SCAN": 0.23, "HISS": 0.26, "r²SCAN": 0.21}, "absorbed_light_that_frees_the_carrier_eV": {"DD-r²SCAN": 2.37, "HISS": 2.59}, "doubts_on_the_cross_section": "The coupling along the line is very weak, as it is where symmetry forbids it, so other vibrations, or a band just past the edge, may carry the capture.", "direct_multiphonon_cross_section_at_300_K_cm²": {"HSE06": 6.8e-24, "DD-r²SCAN": 4.1e-24, "HISS": 2.8e-24, "r²SCAN": 5e-20}, "its_range_among_the_hybrids_in_decades": 0.4, "in_HSE06": {"coupling_eV_per_u½Å": 0.0023, "coupling_taken_at": "H_i(+1)", "Sommerfeld_factor_at_300_K": 1.0, "coefficient_at_300_K_cm³_per_s": 9.3e-17, "cross_section_cm²": {"150 K": "under 1e-24", "450 K": 3.6e-22}, "its_activation_energy_near_300_K_eV": 0.26}}, "agreement_between_methods": {"the_level_lies": {"in the gap's upper half": "HSE06, DD-r²SCAN, HISS and r²SCAN"}, "the_lower_barrier_on_the_curves_is": {"the electron's": "HSE06, DD-r²SCAN, HISS and r²SCAN"}, "the_electron's_capture_is": {"not inverted": "HSE06 and r²SCAN", "inverted": "DD-r²SCAN and HISS"}, "the_hole's_capture_is": {"inverted": "HSE06, DD-r²SCAN, HISS and r²SCAN"}, "range_of_λ_among_the_hybrids_as_percent_of_its_mean": 12}, "atoms_in_HSE06": {"orbital_that_takes_the_carrier": "By Löwdin's projections at x = 0.5 and one k-point, which can make like atoms differ, it has 38% on Te1 (mostly p), 21% on H1 (mostly s) and 14% on Zn1 (mostly p), and 3% on the half of the atoms that is furthest from the defect.", "bonds_and_near_distances_that_change_most_Å_from_+1_to_0": ["Zn1–H1 2.081 → 1.644", "Te1–H1 1.669 → 1.977", "Zn3–Te1 2.718 → 2.627", "Zn2–Te1 2.718 → 2.627", "Zn4–Te1 2.717 → 2.628", "Te2–Zn1 2.575 → 2.625"], "columns": "atom | place at x = 0, in Å from the defect's middle | move to x = 1, in Å | moments at x = 0 and 1, in μB | Bader charges likewise", "nearest_atoms": ["H1 | 0.00 0.00 0.00 | 0.08 0.04 -0.03 | 0.00 0.11 | -0.25 -0.28", "Te1 | -0.95 -0.97 0.97 | -0.13 -0.13 0.13 | 0.00 0.42 | -0.07 -0.37", "Zn1 | 1.22 1.20 -1.19 | -0.20 -0.20 0.20 | 0.00 0.17 | 0.62 0.60", "Te2 | -0.75 2.37 -2.37 | 0.04 0.02 -0.02 | 0.00 0.04 | -0.63 -0.63", "Zn2 | -2.36 -2.38 -0.87 | 0.01 0.01 0.06 | 0.00 0.01 | 0.63 0.64", "Zn3 | -2.36 0.88 2.38 | 0.01 -0.06 -0.01 | 0.00 0.01 | 0.63 0.64", "Zn4 | 0.90 -2.38 2.38 | -0.06 0.01 -0.01 | 0.00 0.01 | 0.63 0.64"]}, "curves_in_HSE06": {"columns": "x | Q in u½Å | the cell's energy in eV above its own minimum, of H_i(+1) | of H_i(0). Brackets mark a point that the curve leaves out, as one charge's electrons are changing their state there or before it, and a dash one that wasn't obtained.", "points": ["-1.29 | -5.75 | 2.659 | –", "-1.02 | -4.54 | 1.450 | –", "-0.73 | -3.24 | 0.647 | –", "-0.42 | -1.88 | 0.191 | (1.134)", "0.00 | 0.00 | 0.000 | 0.688", "0.25 | 1.12 | 0.052 | 0.409", "0.50 | 2.23 | 0.191 | 0.194", "0.75 | 3.35 | 0.401 | 0.053", "1.00 | 4.46 | 0.684 | 0.000", "1.42 | 6.33 | 1.371 | 0.202", "1.69 | 7.56 | 2.087 | 0.661", "1.95 | 8.69 | 3.077 | 1.469", "2.17 | 9.70 | 4.408 | 2.681"]}, "host_crystal": {"primitive_cell_Å": ["3.0570 -3.0570 0.0000", "-3.0570 0.0000 -3.0570", "3.0570 3.0570 0.0000"], "supercell_matrix": [[-3, -6, -3], [-3, 0, 3], [-3, 0, -3]], "nearest_image_Å": 18.3, "means_over_directions_in_r²SCAN": {"optical_permittivity": 7.84, "static_permittivity": 10.5, "mean_longitudinal_optical_phonon_meV": 25}, "masses_of_one_band_and_valley_in_HSE06": {"electron": {"density_of_states": 0.12, "harmonic_mean": 0.12}, "hole": {"density_of_states": 0.73, "harmonic_mean": 0.23}}}, "notes_on_the_results": {"notes_with_values_in_HSE06_unless_they_name_another_method": ["H_i(0) is never the lowest charge (a negative U), by at least 0.46 eV: +1 and -1 are equal at 1.14 eV from the valence band's edge."]}, "run_times": ["HSE06 relaxation and search for lower electronic states in our DFT code, 3 runs (217 atoms): 51 to 81 s each on one H100.", "HSE06 in our DFT code: both charges' relaxations, the points of both curves, and the searches for lower electronic states (217 atoms): 511 s on one H100.", "HSE06 relaxation of the perfect supercell, and band edges in the primitive cell, in our DFT code (216 atoms): 17 s on one H100.", "HSE06 electron–phonon couplings with the band edges in our DFT code (217 atoms): 630 s on one H100.", "DD-r²SCAN in our DFT code: both charges' relaxations, the points of both curves, and the searches for lower electronic states (217 atoms): 732 s on one H100.", "DD-r²SCAN relaxation of the perfect supercell, and band edges in the primitive cell, in our DFT code (216 atoms): 34 s on one H100.", "HISS in our DFT code: both charges' relaxations, the points of both curves, and the searches for lower electronic states (217 atoms): 667 s on one H100.", "HISS relaxation of the perfect supercell, and band edges in the primitive cell, in our DFT code (216 atoms): 27 s on one H100.", "r²SCAN in our DFT code: both charges' relaxations, the points of both curves, and the searches for lower electronic states (217 atoms): 4,266 s on 32 vCPUs (AMD EPYC 9755).", "r²SCAN relaxation of the perfect supercell, and band edges in the primitive cell, in our DFT code (216 atoms): 102 s on 32 vCPUs (AMD EPYC 9755)."]}